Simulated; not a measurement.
{"material": "amorphous Al₆₀Hf₂₀Si₂₀ oxide", "family": "amorphous high-κ oxides", "design": {"base": "Al", "second": "Si", "second_percent": 20, "third": "Hf", "third_percent": 20, "fourth": null, "fourth_percent": 0, "nitrogen": 0}, "nominal_atomic_percent": {"Al": 22.22, "Hf": 7.41, "O": 62.96, "Si": 7.41}, "method": "One cell of this glass, which learned potentials quenched from the melt and DFT then relaxed. One cell's values scatter about the glass's. Springs kept the hot anions from pairing. So fast a quench leaves more disorder than a real glass has, and the composition may really crystallise or unmix. VASP then calculated the cells in r²SCAN+rVV10 at one k-point, without spin. A cell counts as relaxed if no force is over 0.15 eV/Å. A learned potential proposes how the ions follow a strain or a field, and directions in which it slides are pinned. That can leave one cell's modulus a fifth too high. The moduli are Voigt's averages, an upper bound. Neighbours are counted within 1.32 times the cation's usual distance to its three nearest anions, and their means are over the cations. The mean bond length averages each kind of bond's median. The formation energy is from the elements' crystals and molecules, whose runs had their own cutoff and k-meshes, with no correction. The electrons' responses are plain r²SCAN's. The spectrum is of independent electrons on a finer mesh, with the empty bands raised by HSE06's shift. Tauc's line is fitted where α is 30,000 to 200,000 per cm, and no gap is given where it ends well below the cells' lowest transitions. The index is at 633 nm, from ε∞ in a finite field, with that spectrum's dispersion.", "check_against_measurements": {"summary": "Against measurements on dense films and bulk glasses of oxides and oxynitrides, this method's mean error, and its root-mean-square error in a change, were: density 1% low and 5% (45 cases); Young's modulus 18% low and 21% (29 cases); index 1% high and 3% (34 cases); dielectric constant κ 3% low and 37% (76 cases); Tauc gap 13% low and 23% (31 cases, and 1 with no value). Over amorphous materials of all sorts, they were 1% high and 2% for 50 bond lengths, and 1% high and 13% for 53 coordination numbers. No formation energy or thermal conductivity was compared.", "properties": {"density": {"bar": "met", "least_change_taken_as_resolved": "12%"}, "Young's modulus": {"bar": "missed, with an error in a change of 21% (23% among films), against a bar of 11% and 64% for predicting no change", "least_change_taken_as_resolved": "26%"}, "refractive index": {"bar": "missed, with an error in a change of 4.1% among films, against a bar of 3.5% and 19% for predicting no change", "least_change_taken_as_resolved": "7%"}, "dielectric constant κ": {"bar": "missed, with an error in a change of 37% (45% among films), against a bar of 15% and 90% for predicting no change", "least_change_taken_as_resolved": "57%"}, "Tauc gap": {"bar": "missed, with an error in a change of 23%, against a bar of 9% and 39% for predicting no change", "least_change_taken_as_resolved": "26%"}, "mean bond length": {"bar": "missed, with an error in a change of 2.7% among films, against a bar of 2% and 22% for predicting no change", "least_change_taken_as_resolved": "4%"}, "mean coordination number": {"bar": "missed, with an error in a change of 13% (15% among films), against a bar of 10% and 69% for predicting no change", "least_change_taken_as_resolved": "17%"}}}, "atoms_in_the_cell": {"Al": 22, "Hf": 7, "O": 63, "Si": 8}, "density_g_per_cm3": 4.404, "youngs_modulus_gpa": 137.03, "mean_coordination": 4.73, "mean_bond_length_angstrom": 1.841, "formation_energy_ev_per_atom": -3.246, "bulk_modulus_gpa": 103.118, "shear_modulus_gpa": 53.589, "failures": [], "structure_from_the_learned_potential": {"cubic_cell_side_angstrom": 10.514, "positions_angstrom": {"Al": [[3.008, 8.728, 7.842], [0.133, 4.83, 5.365], [7.157, 1.071, 0.562], [9.09, 2.671, 1.5], [6.558, 1.919, 7.933], [4.028, 4.61, 1.287], [8.882, 10.174, 2.949], [8.214, 10.512, 5.592], [8.371, 8.085, 9.842], [4.307, 8.834, 3.269], [4.77, 0.166, 9.583], [2.438, 6.125, 3.078], [5.767, 6.339, 10.508], [2.372, 7.212, 5.481], [5.446, 3.815, 9.443], [6.533, 3.665, 2.172], [0.087, 7.653, 1.748], [9.339, 2.54, 7.402], [0.844, 0.202, 1.606], [3.959, 3.385, 6.573], [7.192, 7.831, 4.103], [6.289, 9.057, 1.474]], "Hf": [[1.849, 1.23, 8.774], [3.79, 1.112, 1.745], [0.279, 6.89, 8.838], [2.968, 8.134, 0.385], [10.419, 1.739, 4.502], [3.248, 0.76, 5.403], [5.459, 6.306, 7.015]], "O": [[1.114, 8.362, 5.662], [8.623, 6.53, 8.891], [0.501, 0.215, 10.337], [5.937, 4.685, 0.731], [10.368, 3.087, 6.065], [8.461, 9.036, 4.374], [1.896, 8.059, 9.128], [3.023, 1.777, 7.239], [10.214, 6.162, 2.478], [8.475, 9.825, 9.445], [10.098, 8.486, 7.76], [2.306, 4.598, 1.969], [1.715, 10.042, 7.443], [6.569, 10.026, 5.805], [10.382, 9.313, 2.311], [4.017, 0.067, 3.52], [4.654, 2.914, 1.883], [4.545, 8.599, 1.523], [5.6, 0.152, 0.63], [10.167, 5.66, 7.064], [1.96, 1.902, 1.918], [10.178, 1.274, 8.329], [3.207, 7.683, 4.004], [6.071, 8.85, 3.254], [6.325, 4.297, 3.765], [7.334, 2.153, 1.885], [4.043, 9.141, 9.255], [1.513, 5.532, 9.541], [7.932, 1.545, 6.925], [4.025, 2.458, 5.063], [4.095, 9.68, 6.536], [6.019, 8.148, 7.579], [5.885, 6.81, 4.875], [8.775, 1.618, 10.487], [5.718, 5.57, 8.908], [2.993, 4.492, 7.568], [0.069, 3.446, 1.034], [9.152, 5.116, 4.558], [1.405, 3.051, 9.096], [7.781, 10.047, 1.556], [7.728, 6.704, 2.902], [8.553, 3.892, 8.169], [3.722, 3.968, 10.037], [4.223, 5.562, 3.01], [4.577, 4.948, 5.676], [6.369, 2.227, 9.716], [1.513, 0.695, 4.538], [8.544, 1.016, 4.21], [9.969, 7.7, 0.073], [10.009, 1.225, 2.372], [9.963, 0.007, 6.049], [8.35, 4.269, 2.108], [3.398, 7.233, 6.919], [3.433, 1.167, 10.065], [1.633, 5.749, 4.748], [4.061, 6.381, 0.437], [5.785, 0.294, 8.14], [1.825, 7.266, 1.787], [2.429, 9.947, 1.35], [5.404, 3.209, 7.666], [7.356, 5.764, 6.716], [6.81, 7.786, 0.2], [0.656, 3.432, 3.652]], "Si": [[8.595, 5.426, 7.642], [5.66, 9.589, 6.999], [9.571, 0.489, 9.632], [8.842, 5.54, 3.039], [5.284, 5.367, 4.256], [1.218, 3.396, 2.111], [0.385, 9.349, 6.678], [2.409, 4.307, 9.046]]}}, "structure_relaxed_by_dft": {"cubic_cell_side_angstrom": 10.506, "positions_angstrom": {"Al": [[2.999, 8.731, 7.836], [0.148, 4.811, 5.351], [7.154, 1.063, 0.558], [9.082, 2.677, 1.491], [6.56, 1.918, 7.924], [4.03, 4.61, 1.295], [8.875, 10.166, 2.946], [8.201, 10.505, 5.584], [8.364, 8.074, 9.828], [4.3, 8.826, 3.262], [4.764, 0.18, 9.573], [2.442, 6.126, 3.073], [5.777, 6.326, 0.004], [2.372, 7.2, 5.48], [5.445, 3.808, 9.443], [6.519, 3.65, 2.182], [0.086, 7.649, 1.746], [9.339, 2.538, 7.397], [0.855, 0.211, 1.617], [3.956, 3.38, 6.567], [7.181, 7.827, 4.105], [6.284, 9.047, 1.47]], "Hf": [[1.845, 1.238, 8.763], [3.791, 1.109, 1.737], [0.273, 6.88, 8.835], [2.967, 8.122, 0.373], [10.398, 1.734, 4.497], [3.25, 0.756, 5.387], [5.434, 6.285, 7.024]], "O": [[1.115, 8.35, 5.665], [8.613, 6.524, 8.885], [0.504, 0.214, 10.339], [5.94, 4.675, 0.74], [10.373, 3.083, 6.064], [8.457, 9.027, 4.369], [1.885, 8.059, 9.11], [3.028, 1.784, 7.233], [10.204, 6.161, 2.482], [8.463, 9.815, 9.434], [10.086, 8.482, 7.758], [2.309, 4.598, 1.97], [1.711, 10.049, 7.429], [6.566, 9.999, 5.801], [10.378, 9.31, 2.313], [4.021, 0.068, 3.519], [4.652, 2.915, 1.891], [4.541, 8.598, 1.512], [5.591, 0.153, 0.63], [10.165, 5.653, 7.061], [1.96, 1.905, 1.905], [10.179, 1.268, 8.319], [3.208, 7.674, 4.003], [6.065, 8.843, 3.247], [6.327, 4.291, 3.773], [7.33, 2.147, 1.877], [4.031, 9.151, 9.249], [1.533, 5.548, 9.561], [7.935, 1.533, 6.921], [4.02, 2.462, 5.051], [4.087, 9.674, 6.531], [6.001, 8.131, 7.594], [5.88, 6.81, 4.885], [8.772, 1.615, 10.474], [5.721, 5.555, 8.914], [3.019, 4.51, 7.572], [0.067, 3.455, 1.02], [9.148, 5.111, 4.567], [1.394, 3.067, 9.065], [7.774, 10.039, 1.55], [7.711, 6.695, 2.9], [8.547, 3.885, 8.165], [3.721, 3.96, 10.041], [4.228, 5.562, 3.002], [4.561, 4.944, 5.669], [6.358, 2.214, 9.71], [1.514, 0.705, 4.519], [8.522, 1.018, 4.199], [9.957, 7.697, 0.075], [10.004, 1.231, 2.366], [9.957, 0.013, 6.031], [8.346, 4.259, 2.117], [3.395, 7.232, 6.919], [3.425, 1.179, 10.057], [1.639, 5.738, 4.741], [4.068, 6.377, 0.438], [5.777, 0.296, 8.129], [1.825, 7.266, 1.785], [2.436, 9.939, 1.358], [5.404, 3.208, 7.661], [7.338, 5.759, 6.714], [6.81, 7.779, 0.202], [0.646, 3.434, 3.649]], "Si": [[8.586, 5.423, 7.632], [5.653, 9.571, 7.0], [9.569, 0.482, 9.623], [8.832, 5.532, 3.046], [5.284, 5.366, 4.257], [1.214, 3.399, 2.105], [0.38, 9.347, 6.671], [2.415, 4.316, 9.047]]}}, "run_times": ["melt and quench on the learned potential PET-MAD-S 1.6 (with VASP's single points, to correct its pressure), 6 runs (97 to 100 atoms): 2,872 to 7,559 s each on 4 vCPUs (AMD EPYC, Intel Xeon).", "r²SCAN+rVV10 relaxation in VASP, 6 runs (97 to 100 atoms): 228 to 425 s each on 16 vCPUs (AMD EPYC, Intel Xeon).", "r²SCAN response to a field in VASP, 4 runs (97 to 100 atoms): 950 to 1,781 s each on 16 vCPUs (AMD EPYC).", "r²SCAN+rVV10 force constants in VASP, 4 runs (97 to 100 atoms): 400 to 980 s each on 16 vCPUs (AMD EPYC).", "r²SCAN+rVV10 elastic constants in VASP, 6 runs (97 to 100 atoms): 679 to 966 s each on 16 vCPUs (AMD EPYC, Intel Xeon).", "HSE06 levels in VASP, 4 runs (97 to 100 atoms): 111 to 189 s each on 16 vCPUs (AMD EPYC, Intel Xeon).", "r²SCAN optical spectrum in VASP, 4 runs (97 to 100 atoms): 447 to 600 s each on 16 vCPUs (AMD EPYC, Intel Xeon)."]}